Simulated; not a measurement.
{"formula": "Sc3Ir5B2", "space_group": "P4/mbm", "property": "plasma frequency and Fermi velocity", "method": {"name": "r²SCAN", "program": "The DFT code and BoltzTraP2 26.3.1", "known_error": "In our tests on 28 metals, its plasma frequencies missed the measured ones by 13% in the median and were mostly too high, most of all in the magnets Fe and FeSn, at 1.7 and 2.6 times the measured."}, "notes": ["BoltzTraP2 interpolated the bands from 525 irreducible k-points. The sums over the Fermi surface are at 300 K, without spin–orbit coupling. The plasma frequency is Drude's, unscreened. All electrons are taken to have one mean free path λ, which isn't calculated. Correlations that make electrons heavier are left out."], "structure": {"cell": {"a": 9.561, "c": 3.056}, "sites": [["Sc", "2a", 0, 0, 0], ["Sc", "4g", 0.1766, 0.6766, 0], ["Ir", "2c", 0, 0.5, 0.5], ["Ir", "8j", 0.0704, 0.2228, 0.5], ["B", "4g", 0.3776, 0.8776, 0]], "relaxed_in": "r²SCAN", "starting_structure": "a calculated one from the Materials Project"}, "values": {"plasma_frequency_eV": 1.85, "rms_fermi_velocity_1e5_m_per_s": 3.66, "resistivity_times_mean_free_path_1e-16_ohm_m2": 59.1, "lowest_plasma_frequency_eV": 1.7, "highest_plasma_frequency_eV": 2.13, "resistivity_times_mean_free_path_along_best_axis_1e-16_ohm_m2": 36.1, "resistivity_times_mean_free_path_along_worst_axis_1e-16_ohm_m2": 86.9}, "ground_state": {"method": "r²SCAN", "program": "dft", "energy_above_hull_meV_per_atom": 0, "magnetic_order": "none"}, "notes_on_the_results": {"notes": ["The plasma frequency is 1.70 eV in the ab plane and 2.13 along c, with a root mean square of 1.85. On their own k-mesh, these sums have 0.14 states per eV and atom at the Fermi level.", "The resistivity times λ is 86.9 × 10⁻¹⁶ Ω m² in the ab plane and 36.1 along c, with a harmonic mean of 59.1."]}, "run_times": {"this_property": ["r²SCAN single point with band energies, 7 runs (20 atoms, 144 k-points): from 14 s (bands at 42 k-points) to 35 s (bands at 525 k-points) on 16 vCPUs, summing to 3.1 min.", "BoltzTraP2, band interpolation and Boltzmann transport, 4 runs (20 atoms): from 3 s (10 bands, 42 irreducible k-points) to 7 s (10 bands, 525 irreducible k-points) on 4 vCPUs (AMD EPYC), summing to 16 s.", "Together these used 50 vCPU-minutes."]}}